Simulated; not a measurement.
{"formula": "C11H7ClN4O", "space_group": "P-1", "property": "Bader charges", "method": {"name": "r²SCAN+rVV10, with Bader's analysis of the density", "program": "our DFT code", "known_error": "In our tests on over 100 crystals, our DFT code's and VASP's mean charges of an element differed by 0.01 e in the median, and by about 0.3 e at most, in perchlorates, where our DFT code's match a calculation with all the electrons."}, "notes": ["Sites are numbered by element in the order of the structure's list, and are given only where an element's atoms differ by 0.05 e or more.", "A Bader charge is not an oxidation state: in a salt it's usually smaller, and in an alloy it also counts how the atoms share the space.", "Our own script averages the atoms' charges, and gives any maximum of the density on a bond between two like atoms of a non-metal or metalloid to those atoms.", "The remaining notes are on the crystal's structure and ground state.", "In a crystal of molecules, the gap in r²SCAN+rVV10 was typically 35 to 45% narrower than by G₀W₀ in our tests."], "values": {"mean_charges_e": {"C": 0.53, "H": 0.11, "O": -1.22, "N": -1.29, "Cl": -0.24}, "charges_of_unlike_sites_e": {"C1": 0.11, "C2": 0.34, "C3": 0.95, "C4": 1.45, "C5": 1.08, "C6": 0.35, "C7": 0.02, "C8": 0.16, "C9": 0.31, "C10": 0.12, "C11": 0.93, "H1": 0.09, "H2": 0.12, "H3": 0.1, "H4": 0.14, "H5": 0.08, "H6": 0.2, "H7": 0.06}, "mean_basin_volumes_Å3": {"C": 8.8, "H": 5.9, "O": 17.4, "N": 16.6, "Cl": 28.5}}, "structure": {"cell": {"a": 5.836, "b": 8.808, "c": 10.063, "alpha": 82.16, "beta": 82.34, "gamma": 81.74}, "sites": [["C", "2i", 0.0061, 0.2699, 0.0671], ["C", "2i", 0.0007, 0.842, 0.3719], ["C", "2i", 0.0682, 0.7266, 0.7938], ["C", "2i", 0.1171, 0.8172, 0.0053], ["C", "2i", 0.1352, 0.2699, 0.79], ["C", "2i", 0.1361, 0.8813, 0.2377], ["C", "2i", 0.1912, 0.3439, 0.0038], ["C", "2i", 0.2615, 0.3457, 0.865], ["C", "2i", 0.2925, 0.3483, 0.552], ["C", "2i", 0.3145, 0.9642, 0.2124], ["C", "2i", 0.4604, 0.4151, 0.8074], ["H", "2i", 0.1007, 0.0547, 0.5901], ["H", "2i", 0.1087, 0.7847, 0.4494], ["H", "2i", 0.2108, 0.3568, 0.4596], ["H", "2i", 0.2849, 0.4019, 0.0636], ["H", "2i", 0.2947, 0.4641, 0.5779], ["H", "2i", 0.4103, 0.9936, 0.1158], ["H", "2i", 0.4703, 0.2902, 0.5341], ["O", "2i", 0.2762, 0.8913, 0.9559], ["N", "2i", 0.0385, 0.8123, 0.1436], ["N", "2i", 0.1327, 0.7214, 0.6804], ["N", "2i", 0.1539, 0.2617, 0.6586], ["N", "2i", 0.3714, 0.5295, 0.2335], ["Cl", "2i", 0.4056, 0.0362, 0.3446]], "relaxed_in": "r²SCAN+rVV10", "starting_structure": "a measured one from the Crystallography Open Database"}, "ground_state": {"method": "r²SCAN+rVV10", "program": "our DFT code", "energy_above_hull_meV_per_atom": 342, "magnetic_order": "none"}, "run_times": {"this_property": ["Our DFT code, r²SCAN+rVV10 single point with Bader charges (48 atoms, 84 k-points): 28 s on 16 vCPUs (AMD EPYC)."]}}